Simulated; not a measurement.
{"formula": "Ba2AgN", "space_group": "Cmcm", "property": "plasma frequency and Fermi velocity", "method": {"name": "r²SCAN+rVV10", "program": "The DFT code and BoltzTraP2 26.3.1", "known_error": "In our tests on 28 metals, its plasma frequencies missed the measured ones by 13% in the median and were mostly too high, most of all in the magnets Fe and FeSn, at 1.7 and 2.6 times the measured."}, "notes": ["BoltzTraP2 interpolated the bands from 8246 irreducible k-points. The sums over the Fermi surface are at 300 K, without spin–orbit coupling. The plasma frequency is Drude's, unscreened. All electrons are taken to have one mean free path λ, which isn't calculated. Correlations that make electrons heavier are left out."], "caution": "Some of these results are doubtful; see the notes after them.", "values": {"plasma_frequency_eV": 0.95, "rms_fermi_velocity_1e5_m_per_s": 4.14, "resistivity_times_mean_free_path_1e-16_ohm_m2": 241, "lowest_plasma_frequency_eV": 0.64, "highest_plasma_frequency_eV": 1.25, "resistivity_times_mean_free_path_along_best_axis_1e-16_ohm_m2": 157, "resistivity_times_mean_free_path_along_worst_axis_1e-16_ohm_m2": 389}, "structure": {"cell": {"a": 3.851, "b": 20.323, "c": 5.631}, "sites": [["Ba", "4c", 0, 0.1026, 0.25], ["Ba", "4c", 0, 0.2874, 0.25], ["Ag", "4c", 0, 0.4645, 0.25], ["N", "4c", 0, 0.6941, 0.25]], "relaxed_in": "r²SCAN+rVV10", "starting_structure": "a calculated one from the Open Quantum Materials Database"}, "ground_state": {"method": "r²SCAN+rVV10", "program": "dft", "energy_above_hull_meV_per_atom": 46, "magnetic_order": "none"}, "notes_on_the_results": {"notes": ["The plasma frequency is 1.25 eV along a, 0.85 along c and 0.64 along b, with a root mean square of 0.95. On their own k-mesh, these sums have 0.055 states per eV and atom at the Fermi level.", "The resistivity times λ is 157 × 10⁻¹⁶ Ω m² along a, 287 along c and 389 along b, with a harmonic mean of 241.", "In this method it has few carriers, whose number rests on a slight overlap of the bands, so these figures are only rough.", "The remaining notes are on the crystal's structure and ground state.", "The ground state's bands, in r²SCAN+rVV10, touch or overlap only slightly, and that functional can close a real gap."]}, "run_times": {"this_property": ["r²SCAN+rVV10 single point with band energies, 16 runs (8 atoms, 200 k-points): from 10 s (bands at 186 k-points) to 35 s (bands at 1,649 k-points) on 16 vCPUs (AMD EPYC), summing to 6.2 min.", "BoltzTraP2, band interpolation and Boltzmann transport, 5 runs (8 atoms, 2 bands): from 2 s (68 irreducible k-points) to 65 s (3,024 irreducible k-points) on 4 vCPUs (AMD EPYC), summing to 82 s.", "BoltzTraP2, band interpolation and Boltzmann transport (8 atoms, 2 bands, 8,246 irreducible k-points): 4.5 min on 32 vCPUs (AMD EPYC).", "Together these used 4.1 vCPU-hours."]}}